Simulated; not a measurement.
{"formula": "Re2Al", "space_group": "I4/mmm", "property": "relaxed structure and ground state", "method": {"name": "HSEsol", "program": "dft", "in_general": "The crystal is relaxed with density functional theory in a plane-wave PAW code, using HSEsol, a hybrid of PBEsol with a quarter of exact exchange at short range, with spin. DFT starts from a learned potential's guess (PET-MAD or PET-OMat) where that lies near the starting structure, and from the starting structure too where the guess goes far. A few collinear magnetic orders are tried wherever a moment survives, and the relaxation keeps the starting symmetry unless such an order lowers it. All this is at 0 K, for perfectly ordered crystals, without zero-point energy, spin–orbit coupling, a Hubbard U or long-range dispersion forces. Here r²SCAN relaxes each crystal first and searches its magnetic orders. HSEsol then relaxes it again on a coarser k-mesh, and its energy is corrected to the usual mesh by the change that r²SCAN shows between the two. In HSE06, where we tested it, that leaves an error of about 2 meV per atom in an insulator, and up to 20 in a metal. Where both functionals give a crystal no moments and a gap of over 0.15 eV, and r²SCAN shows that the coarser mesh displaces its structure, that is corrected in the same way.", "caveats": ["HSEsol keeps HSE06's screening length, which HSE06's authors chose partly by its agreement with 13 solids' measured band gaps."]}, "notes": ["HSEsol began from r²SCAN's result, and ran on a coarser k-mesh. Its energy is corrected to the usual mesh by the change that r²SCAN shows between the two, which in a metal leaves it uncertain by 5 to 20 meV per atom."], "structure": {"cell": {"a": 2.971, "c": 9.441}, "sites": [["Re", "4e", 0, 0, 0.3296], ["Al", "2a", 0, 0, 0]], "relaxed_in": "HSEsol", "starting_structure": "a calculated one from the Materials Project", "before_relaxation": {"space_group": "I4/mmm", "cell": {"a": 2.994, "c": 9.54}, "sites": [["Re", "4e", 0, 0, 0.331], ["Al", "2a", 0, 0, 0]]}}, "values": {"volume_Å3_per_atom": 13.89, "density_g_per_cm3": 15.92, "formation_energy_eV_per_atom": -0.341, "band_gap_eV": 0.0, "magnetic_order": "none"}, "notes_on_the_results": {"notes": ["Relaxed Re₂Al: space group I4/mmm, 3 atoms in the primitive cell, 13.89 Å³ per atom, 15.92 g/cm³", "Neighbours: Re has 9 Re (4 at 2.58, 4 at 2.97 and 1 at 3.22 Å) and 4 Al at 2.65 Å [1 more Al at 3.11 Å]. Al has 8 Re at 2.65 Å and 4 Al at 2.97 Å.", "Formation energy: −0.341 eV per atom, from hcp Re (space group P6_3/mmc) and fcc Al (space group Fm-3m).", "Magnetism: no moments. No lower state with moments came from a search in r²SCAN, or from a start with high spins in HSEsol.", "r²SCAN had relaxed the crystal to 14.20 Å³ per atom.", "Band gap (HSEsol): none, so it is a metal."]}, "run_times": {"this_calculation": ["r²SCAN single point, 6 runs (3 atoms): from 3 s (512 k-points) to 8 s (6,561 k-points) on 4 vCPUs, summing to 33 s.", "r²SCAN relaxation (3 atoms, 972 k-points, 5 steps): 9 s on 4 vCPUs (AMD EPYC).", "r²SCAN relaxation (3 atoms, 6,561 k-points, 6 steps): 9 s on 16 vCPUs (AMD EPYC).", "HSEsol single point, 3 runs (3 atoms, 512 k-points): from 10 min to 44 min (spin-polarised) on 16 vCPUs, summing to 88 min.", "HSEsol relaxation (3 atoms, 512 k-points, 6 steps): 39 min on 16 vCPUs (AMD EPYC).", "Together these used 34 vCPU-hours."]}}